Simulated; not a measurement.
{"formula": "Ba3Nb16O23", "space_group": "Cmmm", "property": "vacancy", "of": {"defect": "Ba vacancy", "site": ["Ba", "2a", 0, 0, 0], "charge": 0}, "method": {"name": "r²SCAN supercell, relaxed in a fixed cell", "program": "dft", "known_error": "In 25 pure metals the vacancy's energy was 0.3 eV from the measured one on average and up to 1.1 eV off; no alloy or metallic compound was checked, and of magnetic compounds only two oxides, whose O vacancies were 0.3 and 0.9 eV too high."}, "notes": ["It is in a supercell of 84 atoms that repeats every 8.3 Å.", "In the compound the chemical potential of Ba is at most its element's, and wherever it is lower, the vacancy costs less by as much.", "An element's sites are numbered in the order in which the structure lists them."], "structure": {"cell": {"a": 12.492, "b": 20.965, "c": 4.167}, "sites": [["Ba", "2a", 0, 0, 0], ["Ba", "4i", 0, 0.201, 0], ["Nb", "4h", 0.3274, 0, 0.5], ["Nb", "4j", 0, 0.3989, 0.5], ["Nb", "8p", 0.1711, 0.3983, 0], ["Nb", "8q", 0.1667, 0.3048, 0.5], ["Nb", "8q", 0.169, 0.101, 0.5], ["O", "2c", 0.5, 0, 0.5], ["O", "4g", 0.334, 0, 0], ["O", "4h", 0.1596, 0, 0.5], ["O", "4i", 0, 0.4035, 0], ["O", "4j", 0, 0.1032, 0.5], ["O", "4j", 0, 0.2988, 0.5], ["O", "8p", 0.1598, 0.3005, 0], ["O", "8p", 0.1615, 0.0993, 0], ["O", "8q", 0.1665, 0.1996, 0.5]], "relaxed_in": "r²SCAN", "starting_structure": "a calculated one from the Materials Project"}, "values": {"formation_energy_with_its_atom_put_in_its_element_eV": 4.36, "the_same_with_no_atom_moved_eV": 5.24, "element_as": "bcc Ba (space group Im-3m)", "change_of_net_moment_muB": 0.0}, "ground_state": {"method": "r²SCAN", "program": "dft", "energy_above_hull_meV_per_atom": 0, "magnetic_order": "none"}, "notes_on_the_results": {"notes": ["Of the sites that DFT relaxed, the cheapest is Ba1.", "Relaxing moves the nearest atoms: 12 O by 0.08 Å outwards on average.", "A learned potential (PET-OMat) gave DFT its first guesses, and found no other low minimum by pushing the atoms around this vacancy. Also relaxed: Ba2, 0.08 eV higher (its largest move is O's 0.15 Å)."]}, "run_times": {"this_property": ["The learned potential PET-OMat, relaxations of a supercell with a vacancy (83 atoms, 2 defect positions): 2.6 min on 16 vCPUs (AMD EPYC).", "r²SCAN relaxation in a fixed cell, 3 runs (16 k-points): from 50 s (83 atoms, 6 steps) to 63 s (83 atoms, 5 steps) on 16 vCPUs (AMD EPYC), summing to 2.7 min.", "r²SCAN single point, 9 runs: from 28 s (83 atoms, 16 k-points) to 3.1 min (83 atoms, 120 k-points) on 16 vCPUs (AMD EPYC), summing to 11 min.", "r²SCAN single point (42 atoms, 32 k-points): 37 s on 4 vCPUs (AMD EPYC).", "Together these used 4.4 vCPU-hours.", "Its runs, timed or not, include those on the perfect crystal, but not any shared ones behind its element's energy."]}}